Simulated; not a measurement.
{"formula": "WO3", "space_group": "Pm-3m", "property": "barrier to an ion's migration", "of": {"ion": "O", "charge": -2, "mechanism": "interstitial", "path": "the easiest"}, "method": {"name": "a search for hops in the learned potential PET-MAD, which gave no path to be calculated in r²SCAN", "program": "UPET 0.3.1 and ASE 3.30", "known_error": "For insulators' own interstitials we have compared only four barriers with measurements, and plain r²SCAN was 0.2 to 0.4 eV too low for F in three fluorites, and 0.06 for Ag in AgBr."}, "notes": ["Within one search, any second potential only recalculates the energies, with no atom moved, and its figures aren't given here.", "The values leave out spin–orbit coupling.", "The remaining notes are on the crystal's structure and ground state.", "With spin–orbit coupling a gap in r²SCAN is usually too narrow, so it needn't be nearer the real one than the gap without."], "caution": "The crystal's structure or ground state is in some doubt; see the notes after the results.", "structure": {"cell": {"a": 3.796}, "sites": [["W", "1a", 0, 0, 0], ["O", "3d", 0.5, 0, 0]], "relaxed_in": "r²SCAN", "starting_structure": "a calculated one from the Materials Project"}, "values": {"barrier_eV": null}, "ground_state": {"method": "r²SCAN", "program": "dft", "energy_above_hull_meV_per_atom": 45, "magnetic_order": "none"}, "notes_on_the_results": {"notes": ["No barrier is given, since the perfect crystal is unstable in the learned potential PET-MAD: relaxed from small random shifts, its atoms end up to 0.3 Å from their sites, and its energy falls by 38 meV per atom, which is too far for the search to follow hops between those sites. That rests on structures that the potential relaxed and DFT didn't.", "The remaining notes are on the crystal's structure and ground state.", "The crystal lies 45 meV per atom above another structure of this formula, a measured one (COD 2106293) in space group P-1.", "At its size, the gap in r²SCAN is typically 20 to 40% too narrow, by our tests, and can be under half the real one."]}, "run_times": {"this_property": ["The learned potential PET-MAD, relaxations and nudged elastic bands for an interstitial's hops, unfinished (65 atoms): 30 s on 16 vCPUs (AMD EPYC)."]}}